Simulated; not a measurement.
{"material": "amorphous SiO₂/largely crystalline HfO₂ with an oxide layer of 50% Ce and 50% Gd, at 10.9×10¹⁴ cations/cm²", "family": "thinner and thicker dipole layers between amorphous silica and largely crystalline hafnia", "design": {"dopant": "Ce", "codopant": "Gd", "share": 50, "cations": 12}, "added_cations_1e14_per_cm2": {"Ce": 5.44, "Gd": 5.44}, "method": "Learned potentials made this structure. NEP89 quenched the two films, and PET-MAD relaxed them, and then, with every mass set to 25 u, melted the middle of the stack at 5000 K, held it at 3200 K for 4.5 ps, cooled it to 1400 K in 9 ps and then to 100 K, and relaxed it. r²SCAN in VASP at 420 eV (PAW, Γ point, dipole correction) then relaxed it for up to 12 steps, towards 0.12 eV/Å. Atoms tagged 0 stayed where the potentials put them, and those tagged 2 moved as one body. A threshold shift is the vacuum step of a blank, which is the same stack with a layer of HfO₂, less this stack's. The learned potential is poor for open 4f shells, so it melted Y in place of Gd, and only the DFT relaxation tells the two apart. There Gd is trivalent, with its 4f electrons held in the core, so their levels are left out of the gap. Our DFT code has no PAW file of Eu, Gd or Yb with 4f in the core, so VASP calculated these cells. The undoped ones are our DFT code's. The blank's layer has as many cations as this one. What HSE06 adds to the blank is taken from a blank with eight. No cell was tested for whether bonds still join the silica to the hafnia.", "check_against_measurements": "At this dose the method failed its check. With La, Al and Y, mean shifts from the blank were 0.37 V off, where predicting no shift gives 0.29, though the three came out in the measured order. From the stack with no layer, which wasn't the check's zero, they were 0.20 V off. The measured values were interpolated or scaled from other doses, and the other elements and quantities are unchecked at this one. No measured shift was compared for Ce. Measured with Gd alone, in other stacks: about −0.35 V from a cap of unknown dose, though +0.11 V without the gate's silicon overlayer (Caraveo-Frescas et al., Applied Physics Letters, 2012).", "limits": "There is no silicon channel, gate metal or fixed charge, and the layer was put at the interface by hand. The potentials have no explicit long-range electrostatics. PET-MAD's energies favour large dipoles more than r²SCAN's do, so it probably exaggerates differences between layers. The slab's free faces can set its gap. The melt's height is fixed by an assumed volume for each oxide, which the added thickness mostly repeats.", "note": "This is one small glass. Its step scatters from glass to glass by 0.6 to 1.2 V, depending on the layer, so only the mean of many is a prediction. A state's shares are of its weight inside VASP's PAW spheres, and another division would give other shares.", "zero_of_the_shifts": "The blank only adds HfO₂ to HfO₂, which should shift nothing, yet its vacuum step lies 0.41 ± 0.05 V from that of the stack with no layer, for an unknown cause. So the zero of these shifts is unsure by about that much, and those from the blank were mostly more negative than the measured ones.", "threshold_shift_of_all_cells_V": {"mean": -0.702, "standard_error": 0.07, "cells": 125, "mean_from_the_stack_with_no_layer": -0.285}, "r2SCAN": {"vacuum_step_hafnia_less_silica_eV": 0.281, "slab_gap_eV": 0.912, "highest_filled_state_shares": {"O": 0.95, "Si": 0.0, "Hf": 0.05, "Gd": 0.0, "Ce": 0.0}, "lowest_empty_state_shares": {"O": 0.02, "Si": 0.0, "Hf": 0.0, "Gd": 0.0, "Ce": 0.98}, "threshold_shift_V": -2.326, "largest_force_left_eV_per_angstrom": 0.375, "dopants": {"Ce": {"effective_coordination_number": 4.63, "oxygen_bond_angstrom": 2.208, "share_of_its_oxygens_on_Si": 0.57, "share_of_its_oxygens_on_Hf": 0.22}, "Gd": {"effective_coordination_number": 5.79, "oxygen_bond_angstrom": 2.304, "share_of_its_oxygens_on_Si": 0.46, "share_of_its_oxygens_on_Hf": 0.46}}, "Si_O_Si_bridges": 37, "oxygens_on_one_Si": 21, "O_O_bonds": 0}, "structure_from_the_learned_potentials": {"cell_angstrom": [10.5, 10.5, 31.0], "elements": "O O O O Si O O Si O O O Si O O Si O O Si O O O O O O O O O O Si O Si O Si O O Si O Si O O O O Si O Si O O Si O O Si Si Si O O Si O O O O O Si Si O Si Si O Si Si Si O O O O O O O O O O Hf Hf Hf Hf Hf O Hf O O Hf Hf O O O O O O O O Hf O O O Hf Hf O Hf O O Hf Hf O Hf O O Hf O O O O O O Hf O O Hf Hf Hf O O Hf Hf Hf O Hf O O O O O O O O O O Gd Ce O O Ce O O Ce Ce O O O Ce O Gd O Gd O O O O Gd O Gd O Ce Gd O O O O O", "tags": "010000101011000010001100101101100111011101101010101010001111111000110110212121212221211122121222221122121221111222212111122112112111222211111221111111111111111111111111111111111", "positions_angstrom": [[1.927, 1.31, 7.814], [1.394, 5.222, 16.241], [3.949, 4.829, 6.043], [0.362, 1.265, 5.694], [1.901, 1.433, 6.182], [4.692, 8.739, 5.559], [5.031, 7.638, 9.299], [2.369, 4.428, 6.173], [8.304, 7.952, 14.601], [0.579, 6.617, 7.617], [0.113, 7.583, 12.672], [8.176, 6.326, 14.628], [9.398, 4.539, 7.394], [5.057, 4.369, 8.244], [8.849, 8.543, 6.239], [2.846, 0.21, 5.667], [2.025, 8.878, 11.34], [0.757, 1.27, 8.931], [10.086, 7.746, 5.518], [2.122, 8.178, 6.038], [7.018, 2.978, 14.098], [7.681, 7.575, 10.003], [7.41, 8.107, 5.606], [7.438, 3.297, 8.62], [3.389, 2.354, 12.239], [5.612, 6.641, 6.853], [4.237, 9.707, 12.593], [1.602, 6.349, 11.049], [5.364, 5.053, 6.813], [0.541, 4.16, 12.112], [3.962, 3.664, 11.466], [6.166, 9.104, 7.677], [8.04, 3.655, 7.142], [2.693, 4.066, 10.441], [0.126, 4.775, 9.673], [8.853, 8.511, 9.427], [9.86, 1.13, 8.126], [2.982, 5.062, 16.78], [4.266, 4.917, 12.408], [0.916, 1.421, 10.438], [2.357, 2.89, 5.62], [8.519, 10.015, 9.96], [6.189, 7.034, 10.27], [6.804, 4.389, 6.332], [8.298, 0.204, 11.467], [1.598, 4.3, 7.629], [9.706, 2.182, 13.936], [5.981, 8.136, 6.37], [8.243, 1.815, 11.417], [1.528, 5.65, 5.418], [5.494, 9.45, 11.637], [9.491, 1.085, 6.539], [6.111, 4.004, 9.419], [8.904, 10.156, 6.087], [3.611, 9.394, 7.865], [0.962, 7.053, 6.1], [6.146, 2.787, 21.627], [10.309, 8.093, 10.021], [6.443, 5.428, 10.19], [4.152, 5.196, 15.683], [5.295, 3.183, 10.549], [9.464, 1.658, 15.501], [2.746, 9.061, 12.827], [8.875, 8.168, 7.813], [4.966, 9.235, 8.756], [0.256, 5.11, 8.132], [2.894, 7.577, 13.495], [1.293, 4.774, 10.818], [3.306, 9.262, 6.266], [0.838, 7.777, 11.232], [5.162, 10.057, 10.115], [8.444, 2.309, 6.319], [2.671, 6.615, 25.52], [4.175, 0.34, 19.827], [2.667, 1.365, 25.522], [8.731, 0.186, 15.47], [6.168, 9.055, 25.578], [0.765, 3.043, 19.58], [4.416, 1.405, 23.568], [6.864, 10.141, 12.082], [9.669, 5.244, 24.048], [4.419, 2.658, 25.152], [0.92, 7.907, 25.15], [9.652, 4.287, 20.222], [7.918, 7.908, 25.15], [2.656, 0.266, 21.893], [0.948, 6.863, 21.478], [9.674, 0.263, 21.952], [7.918, 1.408, 23.567], [0.919, 2.657, 25.151], [0.923, 1.636, 21.397], [2.669, 9.055, 25.582], [9.401, 7.879, 17.501], [0.92, 4.129, 23.762], [0.915, 1.406, 23.566], [2.669, 3.806, 25.58], [9.667, 6.612, 25.52], [7.916, 6.657, 23.565], [7.964, 3.12, 19.902], [2.586, 9.422, 20.067], [6.167, 6.614, 25.52], [9.669, 3.803, 25.573], [5.26, 2.35, 16.631], [2.671, 10.494, 24.053], [9.67, 9.498, 20.365], [6.168, 1.365, 25.522], [6.168, 5.244, 24.049], [9.726, 2.76, 21.656], [9.732, 5.506, 21.884], [7.906, 7.002, 21.544], [4.454, 1.598, 21.43], [7.918, 9.38, 23.762], [6.169, 10.494, 24.052], [9.669, 9.052, 25.573], [6.169, 3.806, 25.577], [7.908, 1.666, 21.398], [4.416, 6.655, 23.563], [8.177, 8.149, 19.833], [6.164, 8.012, 21.556], [0.862, 0.224, 19.956], [6.162, 5.497, 21.896], [4.418, 4.128, 23.763], [4.418, 7.906, 25.15], [9.659, 5.098, 18.226], [7.839, 5.89, 16.157], [7.919, 2.658, 25.151], [7.938, 6.459, 18.158], [6.177, 4.265, 20.139], [4.419, 9.378, 23.763], [2.659, 5.477, 21.899], [2.709, 4.27, 20.069], [4.425, 6.904, 21.407], [9.67, 10.493, 24.05], [0.922, 9.38, 23.764], [2.669, 5.243, 24.05], [7.918, 4.13, 23.761], [6.127, 0.292, 21.815], [9.711, 8.073, 21.839], [8.093, 0.286, 19.905], [4.323, 8.207, 19.733], [2.652, 2.795, 21.441], [9.669, 1.361, 25.523], [0.918, 6.654, 23.566], [2.986, 6.4, 17.718], [0.694, 7.657, 15.328], [6.999, 9.205, 16.074], [8.27, 3.515, 12.792], [0.482, 1.587, 16.098], [5.308, 8.131, 15.35], [1.142, 5.785, 13.962], [0.771, 8.19, 19.812], [6.514, 4.859, 18.159], [1.466, 2.093, 13.074], [10.189, 9.217, 14.23], [9.471, 5.43, 14.14], [5.428, 10.218, 17.525], [6.967, 5.724, 13.731], [0.817, 7.276, 17.649], [2.64, 8.026, 21.599], [4.35, 8.083, 17.401], [8.754, 2.816, 16.412], [0.38, 3.438, 17.321], [9.464, 10.147, 12.445], [4.544, 2.889, 19.663], [1.807, 10.134, 13.626], [1.086, 5.566, 19.909], [6.243, 9.445, 19.829], [7.914, 5.637, 20.077], [6.753, 3.863, 16.214], [2.764, 3.769, 17.792], [4.101, 1.412, 17.822], [4.855, 6.466, 13.863], [6.554, 7.912, 17.849], [4.396, 5.437, 20.0], [1.824, 3.65, 14.269], [5.719, 7.771, 11.692], [2.488, 9.176, 17.997]]}, "structure_after_r2SCAN": {"cell_angstrom": [10.5, 10.5, 31.0], "elements": "O O O O Si O O Si O O O Si O O Si O O Si O O O O O O O O O O Si O Si O Si O O Si O Si O O O O Si O Si O O Si O O Si Si Si O O Si O O O O O Si Si O Si Si O Si Si Si O O O O O O O O O O Hf Hf Hf Hf Hf O Hf O O Hf Hf O O O O O O O O Hf O O O Hf Hf O Hf O O Hf Hf O Hf O O Hf O O O O O O Hf O O Hf Hf Hf O O Hf Hf Hf O Hf O O O O O O O O O O Gd Ce O O Ce O O Ce Ce O O O Ce O Gd O Gd O O O O Gd O Gd O Ce Gd O O O O O", "tags": "010000101011000010001100101101100111011101101010101010001111111000110110212121212221211122121222221122121221111222212111122112112111222211111221111111111111111111111111111111111", "positions_angstrom": [[1.927, 1.31, 7.814], [1.516, 5.122, 16.208], [3.949, 4.829, 6.043], [0.362, 1.265, 5.694], [1.901, 1.433, 6.182], [4.692, 8.739, 5.559], [5.057, 7.641, 9.301], [2.369, 4.428, 6.173], [8.571, 7.795, 14.445], [0.579, 6.617, 7.617], [0.314, 7.427, 12.577], [8.386, 6.175, 14.442], [9.398, 4.539, 7.394], [5.057, 4.369, 8.244], [8.849, 8.543, 6.239], [2.846, 0.21, 5.667], [2.17, 8.792, 11.248], [0.757, 1.27, 8.931], [10.086, 7.746, 5.518], [2.122, 8.178, 6.038], [7.245, 3.077, 13.977], [7.752, 7.517, 9.979], [7.41, 8.107, 5.606], [7.438, 3.297, 8.62], [3.44, 2.216, 12.152], [5.612, 6.641, 6.853], [4.35, 9.73, 12.551], [1.747, 6.266, 10.833], [5.364, 5.053, 6.813], [0.727, 4.104, 12.099], [3.994, 3.553, 11.41], [6.166, 9.104, 7.677], [8.04, 3.655, 7.142], [2.759, 3.933, 10.34], [0.141, 4.69, 9.666], [8.922, 8.465, 9.422], [9.86, 1.13, 8.126], [3.11, 4.957, 16.708], [4.24, 4.808, 12.365], [0.928, 1.377, 10.441], [2.357, 2.89, 5.62], [8.606, 9.974, 9.924], [6.24, 7.031, 10.245], [6.804, 4.389, 6.332], [8.439, 0.188, 11.422], [1.598, 4.3, 7.629], [9.827, 2.106, 13.783], [5.981, 8.136, 6.37], [8.386, 1.796, 11.329], [1.528, 5.65, 5.418], [5.612, 9.478, 11.603], [9.491, 1.085, 6.539], [6.118, 3.996, 9.408], [8.904, 10.156, 6.087], [3.611, 9.394, 7.865], [0.962, 7.053, 6.1], [6.348, 2.567, 21.455], [10.39, 8.031, 9.978], [6.435, 5.42, 10.172], [4.137, 5.311, 15.514], [5.346, 3.119, 10.516], [9.682, 1.459, 15.3], [2.912, 8.971, 12.728], [8.875, 8.168, 7.813], [4.966, 9.235, 8.756], [0.256, 5.11, 8.132], [3.121, 7.485, 13.358], [1.39, 4.685, 10.744], [3.306, 9.262, 6.266], [0.99, 7.678, 11.12], [5.234, 10.072, 10.09], [8.444, 2.309, 6.319], [2.88, 6.401, 25.314], [4.333, 0.119, 19.645], [2.876, 1.152, 25.317], [8.959, -0.002, 15.282], [6.378, 8.841, 25.372], [0.969, 2.807, 19.382], [4.625, 1.191, 23.362], [6.989, 10.158, 12.034], [9.879, 5.03, 23.842], [4.628, 2.445, 24.947], [1.129, 7.693, 24.944], [9.831, 4.055, 20.047], [8.127, 7.694, 24.944], [2.858, 0.037, 21.694], [1.131, 6.636, 21.299], [9.883, 0.062, 21.766], [8.127, 1.194, 23.362], [1.128, 2.443, 24.945], [1.128, 1.408, 21.214], [2.879, 8.842, 25.376], [9.474, 7.683, 17.22], [1.13, 3.915, 23.556], [1.124, 1.193, 23.36], [2.879, 3.593, 25.374], [9.877, 6.398, 25.314], [8.125, 6.444, 23.36], [8.15, 2.885, 19.721], [2.787, 9.195, 19.926], [6.376, 6.4, 25.314], [9.878, 3.589, 25.368], [5.405, 2.18, 16.378], [2.881, 10.28, 23.848], [9.871, 9.282, 20.209], [6.378, 1.152, 25.317], [6.378, 5.03, 23.843], [9.938, 2.545, 21.444], [9.927, 5.286, 21.688], [8.118, 6.777, 21.357], [4.665, 1.373, 21.248], [8.128, 9.167, 23.556], [6.378, 10.28, 23.847], [9.879, 8.838, 25.368], [6.379, 3.592, 25.371], [8.112, 1.442, 21.216], [4.626, 6.442, 23.357], [8.421, 7.906, 19.639], [6.372, 7.758, 21.35], [1.059, -0.009, 19.787], [6.376, 5.276, 21.709], [4.628, 3.915, 23.557], [4.628, 7.692, 24.944], [9.785, 4.872, 18.012], [7.831, 5.733, 15.912], [8.129, 2.445, 24.945], [8.103, 6.222, 18.002], [6.38, 4.04, 20.002], [4.628, 9.165, 23.558], [2.844, 5.254, 21.694], [2.888, 4.077, 19.917], [4.628, 6.686, 21.225], [9.88, 10.28, 23.845], [1.132, 9.166, 23.558], [2.879, 5.03, 23.844], [8.128, 3.916, 23.555], [6.334, 0.081, 21.612], [9.918, 7.855, 21.668], [8.331, 0.07, 19.73], [4.478, 7.985, 19.564], [2.861, 2.558, 21.224], [9.878, 1.148, 25.317], [1.127, 6.441, 23.36], [3.106, 6.221, 17.736], [1.004, 7.521, 15.229], [7.325, 8.969, 16.076], [8.523, 3.561, 12.637], [0.754, 1.363, 15.72], [5.606, 8.026, 15.18], [1.434, 5.677, 13.927], [0.951, 7.962, 19.632], [6.699, 4.657, 18.019], [1.606, 1.925, 13.166], [10.373, 9.048, 14.102], [9.726, 5.288, 14.121], [5.683, 10.042, 17.412], [7.318, 5.725, 13.311], [0.97, 7.158, 17.504], [2.818, 7.787, 21.415], [4.517, 7.865, 17.192], [9.014, 2.506, 16.341], [0.604, 3.246, 17.164], [9.617, 10.096, 12.366], [4.788, 2.642, 19.466], [1.947, 9.994, 13.564], [1.238, 5.322, 19.731], [6.44, 9.228, 19.661], [8.118, 5.397, 19.905], [7.049, 3.554, 16.17], [2.988, 3.594, 17.615], [4.336, 1.224, 17.68], [5.137, 6.38, 13.72], [6.682, 7.643, 17.761], [4.6, 5.19, 19.853], [2.017, 3.575, 14.27], [5.818, 7.798, 11.661], [2.636, 8.969, 17.824]]}, "run_times": ["melt and quench of 2 cells with the learned potential PET-MAD, 64 runs (177 atoms): 2,506 to 5,642 s each on 4 vCPUs (AMD EPYC, Intel Xeon).", "r²SCAN relaxation in VASP, 128 runs (177 atoms): 2,319 to 20,330 s each on 16 vCPUs (AMD EPYC, Intel Xeon).", "HSE06 single point in VASP, 4 runs (177 atoms): 1,984 to 5,320 s each on 16 vCPUs (AMD EPYC)."]}